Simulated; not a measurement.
{"formula": "Cd2P6O17", "space_group": "P2_1/c", "property": "point defect", "of": {"defect": "F on O's site", "site": ["O", "4e", 0.2654, 0.0113, 0.3423]}, "method": {"name": "r²SCAN supercell at one k-point, searched from several starting structures in PBEsol, corrected for its size, and set against HSE06's band edges", "program": "VASP 6.6.1, with our DFT code for the band edges and the permittivity, and pydefect 0.10.1 for the correction"}, "notes": ["The remaining notes are on the crystal's structure and ground state.", "The gap in r²SCAN is typically 20 to 30% too narrow, by our tests."], "caution": "Some of these results are doubtful; see the notes after them.", "structure": {"cell": {"a": 5.518, "b": 18.145, "c": 7.64, "beta": 111.66}, "sites": [["Cd", "4e", 0.4042, 0.0722, 0.6421], ["P", "4e", 0.0064, 0.0299, 0.1948], ["P", "4e", 0.2123, 0.6773, 0.0269], ["P", "4e", 0.2354, 0.6689, 0.4216], ["O", "2a", 0, 0, 0], ["O", "4e", 0.0115, 0.1178, 0.1578], ["O", "4e", 0.0136, 0.1275, 0.5345], ["O", "4e", 0.1019, 0.7402, 0.4605], ["O", "4e", 0.2392, 0.5117, 0.279], ["O", "4e", 0.2654, 0.0113, 0.3423], ["O", "4e", 0.3228, 0.6875, 0.2538], ["O", "4e", 0.442, 0.6651, 0.9751], ["O", "4e", 0.4503, 0.6396, 0.5841]], "relaxed_in": "r²SCAN", "starting_structure": "a measured one from the Crystallography Open Database"}, "values": {"host_band_gap_eV": 6.45, "stable_charges": [1, -1], "transition_levels": [{"charges": "+1/-1", "above_valence_band_eV": 4.17, "below_conduction_band_eV": 2.27}], "formation_energy_with_fermi_level_at_valence_band_top_eV": {"+1": -2.46, "-1": 5.89}, "formation_energy_with_fermi_level_in_mid_gap_eV": 0.76, "growth_for_these_energies": {"favours_the_defect": "most", "chemical_potentials_from_elements_at_0_K_eV": {"F": -3.42, "O": -2.99}, "in_equilibrium_with": ["elemental P", "solid CdP₂O₆ from the Materials Project", "solid CdP₄O₁₁ from the Materials Project", "solid POF₃ from Alexandria"]}}, "ground_state": {"method": "r²SCAN", "program": "our DFT code", "energy_above_hull_meV_per_atom": 2, "magnetic_order": "none"}, "notes_on_the_results": {"notes": ["By its imaginary polar vibration the perfect crystal would distort at 0 K, and these numbers are for the undistorted form.", "Charges from +1 to −1 were calculated, in a supercell of 150 atoms whose images lie 10.9 Å apart. There, at one mean-value k-point, away from Γ, VASP relaxed 13 defect structures with PBEsol, and then, with r²SCAN, the best at each charge that the defect held. A relaxation stops, often at its first step in the second functional, once it is predicted to gain under 4 meV more in the first or 8 meV in the second, and that gain is counted. One that runs out of steps may have up to 50 meV left. The size correction (after Kumagai and Oba) uses a static permittivity taken as 4.6 to 8.6 by axis. In our DFT code's perturbation theory with r²SCAN a polar vibration is imaginary, at 31i cm⁻¹, so the crystal has no static permittivity of its own, and that vibration is taken as real and very soft. Of three sites it is on the one that is lowest at a charge of +1, by 0.01 and 1.16 eV in PBEsol. Its other charges were started only there, and on another site its levels may differ. Of the nine sites that O has, only three were calculated.", "Aligned by the mean electrostatic potential, HSE06's valence-band top lies 0.85 eV below r²SCAN's, and its conduction-band bottom 0.38 eV above r²SCAN's, whose gap is 5.21 eV with the supercell's settings. Unless it is said below, a deep level stays put while those edges move, so its depth changes by that edge's shift.", "The level (+1/−1) takes more than one electron at once (negative U), and there the charge 0 lies 1.14 eV higher.", "At a charge of +1, it has 1 P at 1.55 Å, where O had 1 P at 1.50 Å. At a charge of −1, it has 2 Cd at 2.15 to 2.18 Å, where O had 1 P at 1.50 Å and 1 Cd at 2.34 Å (of which 1 P is now 3.31 Å away), and lies 0.3 Å off the site, and one P atom has moved 1.6 Å away from the defect's site.", "These energies put the crystal 2 meV per atom above its competing phases of other formulas, which is within the functional's error, so it is taken as level with them, which narrows the chemical potentials' range or fixes them.", "With the Fermi level at the valence-band top, the formation energy is 2.85 eV at a charge of 0. By these runs that charge is never stable.", "F₂ and O₂ are taken as no richer than at 1000 K and 1 bar, and all else is at 0 K. With the Fermi level less than 2.46 eV above the valence-band top, or less than 0.56 eV below the conduction-band bottom, its energy is below zero, so it would form until it had pushed the Fermi level back.", "Only the nearest neighbours are listed, so longer bonds may be left out. HSE06 often makes so wide a gap too narrow, by a few tenths of an eV or, in the widest, by over 2 eV, so levels may lie further from one edge or both than is given, and one just inside the true gap may be missed. The edges' error also passes into the formation energies of charged states, and of those with a shallow or localised carrier."], "on_the_method": {"known_error": "Twenty donors' levels were 0.15 eV from measured ones on average, but the seven deeper than 0.1 eV were 0.4 off and the worst 1.4; formation energies were 0.5 eV off for Schottky and Frenkel pairs, nearly all in halides, and a like calculation of neutral oxygen vacancies was 0.8 eV off."}}, "run_times": {"this_property": ["Our DFT code, r²SCAN single point (50 atoms, 16 k-points): 8 s on 16 vCPUs (AMD EPYC).", "Our DFT code, HSE06 single point with band energies (50 atoms, 10 k-points, bands at 3 k-points): 4.5 min on 32 vCPUs (Intel Xeon).", "Our DFT code, r²SCAN single point with band energies (50 atoms, 24 k-points, bands at 4 k-points): 15 s on 16 vCPUs (AMD EPYC).", "Our DFT code, r²SCAN DFPT Γ-point phonons, permittivity and Born charges with their ground state (50 atoms, 16 k-points, further k-points of its own for the field's response): 6.1 min on 16 vCPUs (Intel Xeon).", "pydefect, finite-size charge corrections, 12 runs: 2 to 5 s each on 4 vCPUs (AMD EPYC), summing to 38 s.", "Its runs, timed or not, include those on the perfect crystal, and any on an element, but not those behind its hull of competing phases."]}}